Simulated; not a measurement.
{"formula": "Ag2HgGeO4", "space_group": "Fmm2", "property": "point defect", "of": {"defect": "O vacancy", "site_is_one_of": [["O", "8c", 0, 0.201, 0.658], ["O", "8d", 0.2179, 0, 0.8548]]}, "method": {"name": "r²SCAN supercell at one k-point, searched from several starting structures in PBEsol, corrected for its size, and set against HSE06's band edges", "program": "VASP 6.6.1, with our DFT code for the band edges and the permittivity, and pydefect 0.10.1 for the correction", "known_error": "Seven anion vacancies' levels were 0.6 eV from measured ones on average; formation energies were 0.5 eV off for Schottky and Frenkel pairs, nearly all in halides, and a like calculation of neutral oxygen vacancies was 0.8 eV off; those tests had no host whose gap r²SCAN closes."}, "notes": ["The remaining notes are on the crystal's structure and ground state.", "r²SCAN puts Cu's and Ag's filled d levels too high, so such a compound's gap is typically 0.8 to 1.5 eV too narrow, and can close."], "caution": "Some of these results are doubtful; see the notes after them.", "values": {"stable_charges": null, "transition_levels": null, "formation_energy_with_fermi_level_at_valence_band_top_eV": null, "formation_energy_with_fermi_level_in_mid_gap_eV": null}, "structure": {"cell": {"a": 6.661, "b": 6.844, "c": 10.677}, "sites": [["Ag", "8b", 0.25, 0.25, 0], ["Hg", "4a", 0, 0, 0.2181], ["Ge", "4a", 0, 0, 0.7631], ["O", "8c", 0, 0.201, 0.658], ["O", "8d", 0.2179, 0, 0.8548]], "relaxed_in": "r²SCAN", "starting_structure": "a calculated one from the Alexandria database"}, "ground_state": {"method": "r²SCAN", "program": "our DFT code", "energy_above_hull_meV_per_atom": 72, "magnetic_order": "none"}, "notes_on_the_results": {"notes": ["Charges from +2 to 0 were calculated, in a supercell of 64 atoms whose images lie 9.6 Å apart. There, at one mean-value k-point, away from Γ, VASP relaxed five defect structures with PBEsol, and then, with r²SCAN, the best at each charge that the defect held. A relaxation stops, often at its first step in the second functional, once it is predicted to gain under 4 meV more in the first or 8 meV in the second, and that gain is counted. One that runs out of steps may have up to 50 meV left. The size correction (after Kumagai and Oba) uses a static permittivity taken as 12.9 to 19.6 by axis. In our DFT code's perturbation theory with r²SCAN a polar vibration is imaginary, at 23i cm⁻¹, perhaps only for want of k-points, and that vibration is taken as real and very soft. That functional gives this crystal next to no gap, so the permittivity is a rough one, from a coarse k-mesh that avoids the points of high symmetry, and with the response to a field in HSE06.", "In r²SCAN the bands overlap by 0.10 eV, so HSE06's gap may be a false one, and this study hasn't been tested on such a crystal. The numbers below may rest on a band's state, or lack a localised one. So they are printed only as calculated, and, whatever is said below, none counts as a value.", "The band edges are HSE06's, by our DFT code, 0.9 eV apart. Aligned by the mean electrostatic potential, HSE06's valence-band top lies 0.80 eV below r²SCAN's, and its conduction-band bottom 0.17 eV above r²SCAN's, whose bands overlap by 0.10 eV with the supercell's settings. Since its bands meet or nearly do, r²SCAN's edges needn't be the same states as HSE06's, so whatever rests on them is rough. Spin–orbit coupling is left out, and may narrow that gap by up to a few tenths of an eV. Unless it is said below, a deep level stays put while those edges move, so its depth changes by that edge's shift.", "The defect's levels aren't settled, since at a charge of +2 and 0 the whole cell rearranged. Started from the same rearrangement, the perfect supercell falls by 0.87 eV in PBEsol, so at the search's rough settings the crystal itself isn't stable.", "These further numbers aren't settled. A state at a charge of 0 isn't counted, since the whole cell rearranged. r²SCAN has only that state, and so no level. The formation energy in mid-gap is then 0.49 eV, under the conditions of growth that favour the defect most."]}, "run_times": {"this_property": ["Our DFT code, r²SCAN single point (8 atoms, 75 k-points): 6 s on 4 vCPUs (Intel Xeon 6975P-C).", "Our DFT code, HSE06 single point with band energies, 2 runs (8 atoms, 128 k-points, bands at 4 k-points): 39 to 58 s each on 16 vCPUs (AMD EPYC).", "Our DFT code, HSE06 single point (8 atoms, 128 k-points): 30 s on 16 vCPUs (Intel Xeon 6975P-C).", "Our DFT code, r²SCAN single point with band energies (8 atoms, 147 k-points, bands at 4 k-points): 8 s on 4 vCPUs (Intel Xeon 6975P-C).", "Our DFT code, r²SCAN DFPT permittivity and Born charges with their ground state, stopped by an error (8 atoms, 75 k-points): 77 s on 16 vCPUs (AMD EPYC).", "Our DFT code, HSE06 DFPT permittivity and Born charges with their ground state (8 atoms, 75 k-points): 8.7 min on 16 vCPUs (AMD EPYC).", "Our DFT code, r²SCAN DFPT Γ-point phonons with their ground state (8 atoms, 75 k-points): 16 min on 4 vCPUs (AMD EPYC 9R45).", "pydefect, finite-size charge corrections, 2 runs: 2 s each on 4 vCPUs (Intel Xeon).", "Its runs, timed or not, include those on the perfect crystal, and any on an element, but not those behind its hull of competing phases."]}}